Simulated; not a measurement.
{"formula": "IrSbS", "space_group": "P2_13", "property": "vacancy", "of": {"defect": "Ir vacancy", "charge": 0}, "method": {"name": "r²SCAN supercell, relaxed in a fixed cell", "program": "dft", "known_error": "In 25 pure metals the vacancy's energy was 0.3 eV from the measured one on average and up to 1.1 eV off, and five vacancies other than O's in compounds with a gap were 0.2 to 1.1 eV too low; no alloy or metallic compound was checked, and of magnetic compounds only two oxides, whose O vacancies were 0.3 and 0.9 eV too high."}, "notes": ["It is in a supercell of 72 atoms that repeats every 10.5 Å.", "In the compound the chemical potential of Ir is at most its element's, and wherever it is lower, the vacancy costs less by as much.", "Only the neutral defect was calculated, though in a crystal with a gap a charged one may cost less.", "The values leave out spin–orbit coupling.", "The remaining notes are on the crystal's structure and ground state.", "The gap in r²SCAN is typically 20 to 30% too narrow, by our tests.", "With spin–orbit coupling a gap in r²SCAN is usually too narrow, so it needn't be nearer the real one than the gap without."], "values": {"formation_energy_with_its_atom_put_in_its_element_eV": 3.6, "the_same_with_no_atom_moved_eV": 3.75, "element_as": "fcc Ir (space group Fm-3m)", "change_of_net_moment_muB": 1.0}, "structure": {"cell": {"a": 6.073}, "sites": [["Ir", "4a", 0.0119, 0.0119, 0.0119], ["Sb", "4a", 0.3779, 0.3779, 0.3779], ["S", "4a", 0.6164, 0.6164, 0.6164]], "relaxed_in": "r²SCAN", "starting_structure": "a calculated one from the Materials Project"}, "ground_state": {"method": "r²SCAN", "program": "dft", "energy_above_hull_meV_per_atom": 0, "magnetic_order": "none"}, "notes_on_the_results": {"notes": ["Relaxing moves the nearest atoms: 3 S by 0.08 Å outwards on average; 3 Sb by 0.03 Å inwards on average.", "The crystal's gap in r²SCAN is 1.72 eV, and the vacancy leaves 1.0 electrons in it, about 0.5 eV above the valence band, and 3.0 empty states in it, about 0.7 eV above the valence band (from 0.4 to 0.9 eV in this cell).", "A learned potential (PET-OMat) gave DFT its first guess, and found no other low minimum by pushing the atoms around this vacancy. Two further starting structures for DFT had a new bond between two of the vacancy's anions, or one anion moved into the empty site. Those gave no clearly lower form. Also relaxed: the same site from a starting structure with an anion in the empty site, 2.10 eV higher (its largest move is S's 2.55 Å, its shortest new contact is S–Sb at 2.51 Å and its highest filled level lies about 1.3 eV above the valence band)."]}, "run_times": {"this_property": ["The learned potential PET-OMat, relaxations of a supercell with a vacancy (71 atoms, 1 defect position): 50 s on 16 vCPUs (Intel Xeon).", "r²SCAN relaxation in a fixed cell, 6 runs (4 k-points): from 21 s (72 atoms, 4 steps) to 97 s (71 atoms, spin-polarised, 8 steps) on 16 vCPUs (AMD EPYC), summing to 5.6 min.", "r²SCAN single point, 8 runs (71 atoms, spin-polarised): from 23 s (4 k-points) to 2.8 min (16 k-points) on 16 vCPUs (AMD EPYC), summing to 7.3 min.", "r²SCAN single point, 2 runs (12 atoms): 9 s (24 k-points) and 19 s (96 k-points) on 4 vCPUs (AMD EPYC).", "Together these used 3.7 vCPU-hours.", "Its runs, timed or not, include those on the perfect crystal, but not any shared ones behind its element's energy."]}}